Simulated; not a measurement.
{"formula": "CaV4O8", "space_group": "Cm", "property": "relaxed structure and formation energy", "method": {"name": "r²SCAN", "program": "dft", "known_error": "On oxides and halides in our tests, it missed measured formation enthalpies by 0.07 eV per atom and volumes by 1% on average. Its competing phases and elements may have used any of our builds. Put on one zero, their energies agreed within 0.13 meV per atom in nine of ten, but about one magnetic run in fifty ended in another state."}, "notes": ["A learned potential took the relaxation's first steps, and DFT finished it. No distortion of lower symmetry was looked for, except any that an order of spins or orbitals brings, so the crystal may be unstable against one.", "The hull is built from a list of measured and predicted phases of these elements, in the same method. Most of those were relaxed by a learned potential and then loosely by DFT, which in a few left the potential's cell as it was.", "In our tests the cohesive energies of 22 transition metals missed by 0.4 eV per atom on average, and a compound carries its elements' errors in proportion.", "A label such as V1 counts that element's sites, in the structure's order.", "The formation energy is relative to fcc Ca, bcc V and O₂ molecules.", "Without a U, r²SCAN can turn an insulating oxide or halide with moments into a metal.", "r²SCAN can give a metal moments that are too large, or that the real one lacks, and can choose the wrong order."], "caution": "Some of these results are doubtful; see the notes after them.", "values": {"formation_energy_eV_per_atom": -2.732, "energy_above_hull_meV_per_atom": 83, "cohesive_energy_eV_per_atom": 6.08, "band_gap_eV": 0.0, "states_at_fermi_level_per_eV_per_atom": 0.09, "unenhanced_sommerfeld_coefficient_mJ_per_K2_per_mol_of_atoms": 0.21, "density_g_per_cm3": 4.46, "volume_Å3_per_atom": 10.65, "magnetic_order": "ferromagnetic", "kind_of_order_is_decided_in_this_method": false, "net_moment_μB_per_formula_unit": 6.0, "dimensions_of_bonding": 3, "is_polar": true, "nearest_neighbours_Å": {"V–O": 1.78, "Ca–O": 2.36}, "neighbours": {"Ca": "8 O at 2.36 to 2.86 Å", "V1 and V4": "6 O at 1.91 to 2.07 Å [VO₆ octahedron, angles 82 to 100°]", "V2 and V3": "6 O at 1.78 to 2.12 Å [VO₆ octahedron, uneven bonds, angles 78 to 106°]", "O1": "3 V (1 at 1.84 and 2 at 2.01 Å)", "O2 and O5": "3 V at 1.99 to 2.07 Å and 2 Ca at 2.53 to 2.64 Å", "O3 and O8": "3 V at 1.84 to 1.98 Å and 1 Ca at 2.65 to 2.86 Å", "O4 and O7": "3 V at 1.78 to 1.98 Å", "O6": "3 V (1 at 1.98 and 2 at 2.12 Å) and 2 Ca at 2.36 Å"}, "shortest_distances_of_other_pairs_Å": {"V–V": 2.76, "Ca–Ca": 3.04, "Ca–V": 3.1}, "lowest_mixture_of_other_formulas": [{"formula": "CaV2O5", "space_group": "Pmmn", "share_of_atoms": 0.615, "formation_energy_eV_per_atom": -2.916, "structure_is_from": "the Materials Project"}, {"formula": "V2O3", "space_group": "C2/c", "share_of_atoms": 0.385, "formation_energy_eV_per_atom": -2.653, "structure_is_from": "the Materials Project"}], "energy_above_that_mixture_meV_per_atom": 83}, "structure": {"cell": {"a": 12.927, "b": 3.037, "c": 9.463, "beta": 131.8}, "sites": [["Ca", "2a", 0, 0, 0], ["V", "2a", 0.105, 0, 0.7518], ["V", "2a", 0.2918, 0, 0.4044], ["V", "2a", 0.604, 0, 0.4292], ["V", "2a", 0.7874, 0, 0.0745], ["O", "2a", 0.2399, 0, 0.5442], ["O", "2a", 0.3128, 0, 0.9546], ["O", "2a", 0.2695, 0, 0.1913], ["O", "2a", 0.6149, 0, 0.6265], ["O", "2a", 0.5813, 0, 0.8765], ["O", "2a", 0.6385, 0, 0.2539], ["O", "2a", 0.908, 0, 0.531], ["O", "2a", 0.9825, 0, 0.2862]], "relaxed_in": "r²SCAN", "before_relaxation": {"source": "a calculated one from the Materials Project", "space_group": "Cm", "cell": {"a": 14.171, "b": 3.105, "c": 9.664, "beta": 132.21}, "sites": [["Ca", "2a", 0, 0, 0], ["V", "2a", 0.0378, 0, 0.7065], ["V", "2a", 0.2382, 0, 0.4068], ["V", "2a", 0.5423, 0, 0.389], ["V", "2a", 0.7447, 0, 0.0731], ["O", "2a", 0.1729, 0, 0.5171], ["O", "2a", 0.2248, 0, 0.9276], ["O", "2a", 0.2316, 0, 0.1986], ["O", "2a", 0.5342, 0, 0.5776], ["O", "2a", 0.5482, 0, 0.8782], ["O", "2a", 0.5969, 0, 0.2384], ["O", "2a", 0.8475, 0, 0.5383], ["O", "2a", 0.9175, 0, 0.2297]]}}, "notes_on_the_results": {"notes": ["The states at the Fermi level are averaged over about 0.1 eV. Its bands overlap so little that this average may be what gives it most of them, so they and the Sommerfeld coefficient are only rough.", "The crystal's relaxation moved far from the starting structure.", "Through its 8 O, Ca shares faces with 2 Ca and 2 V, edges with 5 V, and corners with 8 V. Through its 6 O, each V shares a face with 0 to 1 Ca, edges with 0 to 2 Ca and 4 V, and corners with 0 to 4 Ca and 4 V (V–O–V 127 to 130°).", "Another structure of this formula, one from the Materials Project in space group C2, lies 4 meV per atom above the crystal, which counts as a tie, and its volume is about 18% larger.", "The magnetic order is undecided, since the lowest states are too close to rank with confidence.", "It has no gap, as the valence and conduction bands overlap, by at least 0.14 eV."]}, "run_times": {"relaxation_and_ground_state": ["The learned potential PET-OMat, first guess at the structure, which DFT may not use (13 atoms): 11 s on 4 vCPUs (AMD EPYC).", "r²SCAN single point (13 atoms, 81 k-points, spin-polarised): 34 s on 4 vCPUs (AMD EPYC).", "r²SCAN single point (13 atoms, 648 k-points, spin-polarised): 34 s on 16 vCPUs (AMD EPYC).", "r²SCAN relaxation, 4 runs (spin-polarised): from 16 s (13 atoms, 135 k-points, 2 steps) to 2.6 min (26 atoms, 144 k-points, 11 steps) on 16 vCPUs, summing to 4.7 min.", "r²SCAN single point (13 atoms, 192 k-points, light settings): 14 s on 4 vCPUs (AMD EPYC).", "r²SCAN single point, 56 runs (spin-polarised): from 7 s (13 atoms, 216 k-points, light settings) to 83 s (26 atoms, 324 k-points) on 16 vCPUs, summing to 21 min.", "r²SCAN relaxation, 4 runs (26 atoms, spin-polarised): from 38 s (80 k-points, 8 steps) to 78 s (80 k-points, 10 steps) on 16 vCPUs, summing to 4.0 min.", "r²SCAN single point with band energies, 5 runs (13 atoms, 640 k-points, spin-polarised): from 23 s (bands at 10 k-points) to 2.4 min (bands at 431 k-points) on 16 vCPUs, summing to 4.3 min.", "Together these used 9.2 vCPU-hours."]}}